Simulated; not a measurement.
{"formula": "C12H8Ag2FeN8", "space_group": "C2/c", "property": "Mössbauer parameters", "of": {"nucleus": "57Fe"}, "method": {"name": "r²SCAN+rVV10", "program": "dft", "known_error": "In our tests its isomer shifts missed 37 measured ones by 0.07 mm/s on average, and its splittings were typically a quarter off, but far more in FeSi, FeP and FeSe and where d orbitals are nearly degenerate."}, "notes": ["The parameters are for atoms at rest. Velocities are for the γ ray of 14.41 keV. The splitting has the sign of eQVzz, for the excited level's tabulated quadrupole moment Q of +160 mb (Stone, IAEA, INDC(NDS)-0833, 2021).", "The isomer shift is against α-iron, at room temperature, from the density at the nucleus by a straight line that is fitted to the measured shifts of 37 sites.", "Where the asymmetry is near 1, the signs and Vzz's axis say little.", "The remaining notes are on the crystal's structure and ground state.", "The gap in r²SCAN+rVV10 is typically 20 to 30% too narrow, by our tests."], "caution": "The crystal's structure or ground state is in some doubt; see the notes after the results.", "structure": {"cell": {"a": 6.813, "b": 15.628, "c": 13.19, "beta": 97.88}, "sites": [["Ag", "4e", 0, 0.3302, 0.25], ["Ag", "4e", 0, 0.5131, 0.25], ["Fe", "4a", 0, 0, 0], ["C", "8f", 0.0467, 0.314, 0.9236], ["C", "8f", 0.0851, 0.1582, 0.1156], ["C", "8f", 0.1398, 0.257, 0.8659], ["C", "8f", 0.1507, 0.3865, 0.9596], ["C", "8f", 0.2139, 0.3795, 0.3681], ["C", "8f", 0.2348, 0.4831, 0.6676], ["N", "8f", 0.156, 0.0075, 0.392], ["N", "8f", 0.162, 0.0997, 0.0575], ["N", "8f", 0.1772, 0.0775, 0.5781], ["N", "8f", 0.1766, 0.2275, 0.1553], ["H", "8f", 0.0645, 0.1471, 0.3691], ["H", "8f", 0.102, 0.3032, 0.559], ["H", "8f", 0.0699, 0.1979, 0.8365], ["H", "8f", 0.0861, 0.4336, 1.0051]], "relaxed_in": "r²SCAN+rVV10", "starting_structure": "a measured one from the Crystallography Open Database"}, "values": {"sites": {"Fe": {"isomer_shift_mm_per_s": 0.3, "quadrupole_splitting_mm_per_s": 0.7, "Vzz_1e21_V_per_m2": 3.68, "asymmetry": 0.96, "Vzz_axis": "towards a neighbouring N"}}}, "ground_state": {"method": "r²SCAN+rVV10", "program": "dft", "energy_above_hull_meV_per_atom": 286, "magnetic_order": "none"}, "notes_on_the_results": {"notes": ["By Löwdin's projections, Fe's d orbitals hold 6.60 electrons, and dxy + dx²−y² − (dxz + dyz)/2 − dz² is +0.02, with z along the axis of Vzz. These counts move charge from anions to cations, so they compare only between sites with like neighbours, and to about 0.03 electron. A positive imbalance makes Vzz more positive, but uneven p orbitals, which aren't counted, often outweigh it.", "The remaining notes are on the crystal's structure and ground state.", "Its volume ends 12% smaller and its cell's c ends 7% shorter than in the measured structure from which it began, which is beyond the usual error.", "An atom of Fe has a shortest bond of 1.89 Å, against 2.12 in the starting structure. So it may have ended in a lower spin state than the real crystal's, and then the structure, moments and gap aren't the real one's."]}, "run_times": {"this_property": ["r²SCAN+rVV10 single point with electric field gradients (62 atoms, 75 k-points): 36 s on 16 vCPUs (AMD EPYC).", "r²SCAN+rVV10 single point (62 atoms, 75 k-points): 58 s on 16 vCPUs (AMD EPYC).", "Together these used 25 vCPU-minutes."]}}